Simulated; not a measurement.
{"layers_of": "SiH", "formula": "SiH", "series": "Only the coverage changes.", "face": "Ni(111)", "about": "Part of a network of reactions for the thermal atomic layer deposition of Ni on itself. The slab was cut from the crystal at rev-vdW-DF2's lattice (a = 3.497 Å), and is 6.1 Å thick, with its lowest 50% of atoms held. It's a magnet in rev-vdW-DF2, with up to 0.7 μB on an atom, and the learned potentials that proposed its structures take no spin. In rev-vdW-DF2's tests of this slab with Cl, CO and an adatom, a finer k-mesh than the energies' moved an energy of adsorption by up to 0.01 eV (0.8%), a wider cell (where the site was the same) by 0.007 eV (0.4%), and more held layers by 0.01 eV (0.6%), where the percentages are of those energies' mean size. r²SCAN+rVV10 makes the clean slab a stronger magnet than rev-vdW-DF2 does (0.81 μB an atom against 0.65), and can stand apart on it: counted from CH₄ and H₂, it puts a C atom 0.48 eV higher, against at most 0.13 on the pure metals without spin.", "method": "Plane-wave PAW DFT in our DFT code. rev-vdW-DF2 made the structures and vibrations, from starts that learned potentials proposed, and r²SCAN+rVV10, optB88-vdW and RPBE are single points on those structures. optB88-vdW is close kin to rev-vdW-DF2, so their agreement shows little. RPBE has no dispersion, so it binds large fragments too weakly, to the slab and to each other. A star marks what is adsorbed. Energies are electronic, with no zero-point energy unless they say so. PET-MAD ran with D3 dispersion. The slab is Ni64, with its lowest 32 atoms held, in a cell of 0.85 nm² by 22.5 Å, with a dipole correction. Its k-mesh is 2×2 shifted for structures and 3×3 shifted for energies, which are extrapolated from a Gaussian smearing of 0.2 eV. Each energy had a search for lower electronic states. rev-vdW-DF2's also tested for a magnet, and the other methods have spin only where it found one. Each layer is the lowest that was found with every copy whole and touching the slab, and with no atom of the slab over about 1.8 Å from its site. It has to repeat with the cell, so an order that doesn't fit is missed. Copies may not come within bonding distance, of about 1.25 single bonds, except by metal, Si or B atoms, or as bare P. Nothing here tests a layer against breaking up, or against a compound of the film.", "known_errors": ["Against 9 binding energies of H, O and small molecules on Ru, Rh and Ir, derived from measurements, the mean absolute error was 0.33 eV (29% of the mean size) in rev-vdW-DF2, 0.49 (43%) in r²SCAN+rVV10, 0.33 (29%) in optB88-vdW and 0.29 (25%) in RPBE. In rev-vdW-DF2, all of them were too strong. RPBE's error is mostly that of NH₃ and two alkanes, which it binds too weakly or not at all. In rev-vdW-DF2, 7 differences between them of over 0.2 eV (0.61 on average) were 25% off, and 100% had the right sign. So rev-vdW-DF2 missed our pass mark (0.2 eV and 25%, with differences under 50% off and 85% right in sign). Trends between faces are barely tested. No measured case had a halogen, a precursor or a large ligand, or was on Mo or a compound.", "Against the 7 densest layers seen in vacuum on Ru and Rh, the mean absolute error was 0.10 of a layer (17% of the mean size) in rev-vdW-DF2, 0.14 (23%) in r²SCAN+rVV10, 0.10 (17%) in optB88-vdW and 0.08 (14%) in RPBE. Ours end where one more molecule binds by under 30 kT, partly at assumed temperatures, and Cl's and Br's were 56% and 31% too dense in rev-vdW-DF2, though slow sticking may limit the measured ones. Against 2 measured falls of binding with coverage on Ru, the mean absolute error was 0.18 eV (41% of the mean size) in rev-vdW-DF2, 0.15 (34%) in r²SCAN+rVV10, 0.18 (40%) in optB88-vdW and 0.07 (16%) in RPBE. So rev-vdW-DF2 met our pass mark (20% in the layers, and 0.2 eV and 50% in the falls). No measured case was of a large ligand, or on Mo or a compound.", "For 42 random fragments and faces, a search twice as long from another seed differed by 0.010 eV a copy on average over 216 counts (4% of their mean change with coverage), and 0.24 at worst, where no atom of the slab had moved by over 0.8 Å. Where one had, it was 0.037 eV a copy on average over 69 counts (11% of their mean change with coverage), and 0.23 at worst.", "In 54 random cases with no spin in the narrower cells, VASP's r²SCAN+rVV10 gave the changes in a copy's mean energy with coverage within 0.011 eV of this program's on average (2.4% of their mean size), and 0.05 eV at worst."], "search": "At each count the learned potential PET-MAD began 64 to 96 relaxations, of ordered and random arrangements and of changes to the lowest. Another learned potential also ranked the lowest, with short anneals. DFT relaxed up to 4 of each count, and a lower one may exist.", "reaction": "SiH4(g) → SiH* + 1.5 H2(g)", "how_to_read": "A further copy's energy is the mean for those added since the row before. Structures have z from the clean slab's highest atom. Distances between copies leave out H. Only the last listed copy vibrates, with everything else still, and it needn't be a typical one.", "clean_face_in_rev-vdW-DF2": {"sides_Å": [[9.89, 0.0], [-4.95, 8.57]], "repeats_of_its_smallest_cell": 16, "work_function_eV": 5.33, "highest_atoms_Å": "Ni 1.24 0.71 -2.00; Ni 0.00 2.85 -2.00; Ni -1.23 5.00 -2.00; Ni -2.47 7.14 -2.00; Ni 3.71 0.71 -2.00; Ni 2.48 2.85 -2.00; Ni 1.24 4.99 -2.00; Ni 0.00 7.14 -2.00; Ni 6.18 0.71 -2.00; Ni 4.95 2.85 -2.00; Ni 3.71 4.99 -2.00; Ni 2.48 7.14 -2.00; Ni 8.66 0.71 -2.00; Ni 7.42 2.85 -2.00; Ni 6.18 4.99 -2.00; Ni 4.95 7.14 -2.00; Ni 0.00 0.00 0.00; Ni -1.23 2.14 0.00; Ni -2.47 4.28 0.00; Ni -3.71 6.42 0.00; Ni 2.47 0.00 0.00; Ni 1.24 2.14 0.00; Ni 0.00 4.28 0.00; Ni -1.23 6.42 0.00; Ni 4.95 0.00 0.00; Ni 3.71 2.14 0.00; Ni 2.47 4.28 0.00; Ni 1.24 6.42 0.00; Ni 7.42 0.00 0.00; Ni 6.18 2.14 0.00; Ni 4.95 4.28 0.00; Ni 3.71 6.42 0.00"}, "layers": [{"copies": 1, "per_nm²": 1.2, "each_further_copy_eV": {"rev-vdW-DF2": -1.22, "r²SCAN+rVV10": -1.13, "optB88-vdW": -1.12, "RPBE": -0.75, "range": "0.47 eV, 45% of their mean size (0.10 eV without RPBE)", "signs": "agree"}, "in_rev-vdW-DF2": {"copies_by_their_bonds": {"Si to 3 Ni": 1}, "bonds_to_the_slab_Å": {"Si–Ni": "2.19"}, "mean_bader_charge_e": 0.57, "work_function_eV": 5.06, "moment_of_the_cell_μB": {"clean": 41.45, "with_it": 40.02}, "largest_move_of_a_slab_atom_Å": 0.07, "the_last_copy's_wavenumbers_cm-1": "188 190 380 445 450 2093", "structure_Å": "Si 8.66 0.71 1.63; H 8.65 0.71 3.13"}}, {"copies": 4, "per_nm²": 4.7, "each_further_copy_eV": {"rev-vdW-DF2": -1.29, "r²SCAN+rVV10": -1.36, "optB88-vdW": -1.15, "RPBE": -0.82, "range": "0.54 eV, 47% of their mean size (0.21 eV without RPBE)", "signs": "agree"}, "mean_of_all_copies_eV": {"rev-vdW-DF2": -1.27, "r²SCAN+rVV10": -1.3, "optB88-vdW": -1.14, "RPBE": -0.8}, "in_rev-vdW-DF2": {"copies_by_their_bonds": {"Si to 3 Ni": 4}, "bonds_to_the_slab_Å": {"Si–Ni": "2.17 to 2.20"}, "to_the_nearest_other_copy_Å": "3.02", "mean_bader_charge_e": 0.53, "work_function_eV": 4.55, "moment_of_the_cell_μB": {"clean": 41.45, "with_it": 37.31}, "largest_move_of_a_slab_atom_Å": 0.1, "the_last_copy's_wavenumbers_cm-1": "202 214 382 465 490 2089", "structure_Å": "Si 0.02 7.29 1.68; H 0.02 7.39 3.18; Si -2.45 5.56 1.69; H -2.45 5.48 3.19; Si 4.97 7.29 1.68; H 4.96 7.39 3.18; Si 2.49 5.56 1.69; H 2.50 5.48 3.19"}}, {"copies": 6, "per_nm²": 7.1, "each_further_copy_eV": {"rev-vdW-DF2": -1.28, "r²SCAN+rVV10": -1.43, "optB88-vdW": -1.13, "RPBE": -0.8, "range": "0.63 eV, 54% of their mean size (0.30 eV without RPBE)", "signs": "agree"}, "mean_of_all_copies_eV": {"rev-vdW-DF2": -1.28, "r²SCAN+rVV10": -1.34, "optB88-vdW": -1.13, "RPBE": -0.8}, "in_rev-vdW-DF2": {"copies_by_their_bonds": {"Si to 3 Ni": 6}, "bonds_to_the_slab_Å": {"Si–Ni": "2.17 to 2.21"}, "to_the_nearest_other_copy_Å": "2.90 to 2.96", "contacts_of_bonding_length_between_copies": {"Si–Si": 1}, "mean_bader_charge_e": 0.5, "work_function_eV": 4.35, "moment_of_the_cell_μB": {"clean": 41.45, "with_it": 35.66}, "largest_move_of_a_slab_atom_Å": 0.12, "the_last_copy's_wavenumbers_cm-1": "218 226 375 490 492 2085", "structure_Å": "Si 5.00 3.00 1.68; H 5.02 3.14 3.17; Si -2.58 7.02 1.68; H -2.68 6.93 3.17; Si 0.00 2.86 1.72; H -0.04 2.88 3.23; Si 7.41 1.27 1.68; H 7.39 1.15 3.18; Si 0.13 5.80 1.68; H 0.22 5.88 3.18; Si 2.51 1.41 1.73; H 2.55 1.39 3.23"}}, {"copies": 8, "per_nm²": 9.4, "each_further_copy_eV": {"rev-vdW-DF2": -1.28, "r²SCAN+rVV10": -1.41, "optB88-vdW": -1.07, "RPBE": -0.82, "range": "0.59 eV, 52% of their mean size (0.34 eV without RPBE)", "signs": "agree"}, "mean_of_all_copies_eV": {"rev-vdW-DF2": -1.28, "r²SCAN+rVV10": -1.36, "optB88-vdW": -1.12, "RPBE": -0.81}, "in_rev-vdW-DF2": {"copies_by_their_bonds": {"Si to 3 Ni": 8}, "bonds_to_the_slab_Å": {"Si–Ni": "2.20"}, "to_the_nearest_other_copy_Å": "2.85", "contacts_of_bonding_length_between_copies": {"Si–Si": 12}, "mean_bader_charge_e": 0.45, "work_function_eV": 4.26, "moment_of_the_cell_μB": {"clean": 41.45, "with_it": 35.2}, "largest_move_of_a_slab_atom_Å": 0.08, "the_last_copy's_wavenumbers_cm-1": "226 230 373 497 499 2093", "structure_Å": "Si 2.49 5.70 1.72; H 2.49 5.70 3.22; Si 4.97 1.42 1.72; H 4.96 1.42 3.22; Si 0.02 1.42 1.72; H 0.02 1.42 3.22; Si 4.95 7.14 1.72; H 4.94 7.14 3.22; Si 0.00 7.14 1.72; H 0.00 7.14 3.22; Si 7.42 2.85 1.72; H 7.42 2.86 3.22; Si -2.45 5.70 1.72; H -2.46 5.70 3.22; Si -2.47 11.42 1.72; H -2.47 11.42 3.22"}}, {"copies": 9, "per_nm²": 10.6, "each_further_copy_eV": {"rev-vdW-DF2": -0.1, "r²SCAN+rVV10": 0.1, "optB88-vdW": 0.1, "RPBE": 0.46, "range": "0.56 eV, 295% of their mean size (0.20 eV without RPBE)", "signs": "differ"}, "mean_of_all_copies_eV": {"rev-vdW-DF2": -1.15, "r²SCAN+rVV10": -1.2, "optB88-vdW": -0.98, "RPBE": -0.67}, "in_rev-vdW-DF2": {"copies_by_their_bonds": {"Si to 3 Ni": 8, "Si to 4 Ni": 1}, "bonds_to_the_slab_Å": {"Si–Ni": "2.17 to 2.72"}, "to_the_nearest_other_copy_Å": "2.54 to 2.81", "contacts_of_bonding_length_between_copies": {"Si–Si": 12}, "mean_bader_charge_e": 0.41, "work_function_eV": 4.28, "moment_of_the_cell_μB": {"clean": 41.45, "with_it": 33.04}, "largest_move_of_a_slab_atom_Å": 0.31, "the_last_copy_is_bonded": "Si to 3 Ni", "the_last_copy's_wavenumbers_cm-1": "201 260 336 389 518 2051", "structure_Å": "Si 3.81 0.83 1.76; H 3.96 1.00 3.25; Si 8.56 0.84 1.76; H 8.41 1.00 3.25; Si 4.78 7.13 1.82; H 4.63 6.85 3.29; Si 3.65 3.56 1.69; H 3.62 3.63 3.19; Si -1.14 3.56 1.69; H -1.12 3.63 3.18; Si 1.24 5.04 1.68; H 1.24 5.05 3.17; Si 1.25 7.88 1.71; H 1.25 7.81 3.21; Si 6.19 4.48 1.73; H 6.20 4.54 3.23; Si -2.29 7.13 1.82; H -2.14 6.84 3.29"}}, {"copies": 10, "per_nm²": 11.8, "each_further_copy_eV": {"rev-vdW-DF2": -0.72, "r²SCAN+rVV10": -0.7, "optB88-vdW": -0.49, "RPBE": -0.33, "range": "0.39 eV, 70% of their mean size (0.23 eV without RPBE)", "signs": "agree"}, "mean_of_all_copies_eV": {"rev-vdW-DF2": -1.1, "r²SCAN+rVV10": -1.15, "optB88-vdW": -0.94, "RPBE": -0.63}, "in_rev-vdW-DF2": {"copies_by_their_bonds": {"Si to 3 Ni": 7, "Si to 4 Ni": 3}, "bonds_to_the_slab_Å": {"Si–Ni": "2.18 to 2.58"}, "to_the_nearest_other_copy_Å": "2.49 to 2.80", "contacts_of_bonding_length_between_copies": {"Si–Si": 12}, "mean_bader_charge_e": 0.36, "work_function_eV": 4.3, "moment_of_the_cell_μB": {"clean": 41.45, "with_it": 32.43}, "largest_move_of_a_slab_atom_Å": 0.58, "the_last_copy_is_bonded": "Si to 3 Ni", "the_last_copy's_wavenumbers_cm-1": "232 256 324 495 504 2052", "structure_Å": "Si 2.49 5.65 1.68; H 2.48 5.57 3.18; Si 4.91 1.45 1.68; H 4.84 1.49 3.17; Si 0.06 1.44 1.68; H 0.13 1.49 3.18; Si 4.47 7.42 1.74; H 4.60 7.34 3.24; Si 0.49 7.41 1.74; H 0.36 7.34 3.24; Si 7.43 2.29 1.74; H 7.43 2.44 3.24; Si -3.71 4.99 1.95; H -4.32 4.64 3.27; Si 2.48 2.85 1.66; H 2.47 2.85 3.16; Si -1.22 4.98 1.94; H -0.60 4.63 3.27; Si -2.46 7.14 1.95; H -2.47 7.85 3.27"}}, {"copies": 12, "per_nm²": 14.2, "mean_of_all_copies_eV": {"rev-vdW-DF2": -0.92, "r²SCAN+rVV10": -0.97, "optB88-vdW": -0.74, "RPBE": -0.46}, "in_rev-vdW-DF2": {"copies_by_their_bonds": {"Si to 3 Ni": 6, "Si to 4 Ni": 6}, "bonds_to_the_slab_Å": {"Si–Ni": "2.23 to 2.56"}, "to_the_nearest_other_copy_Å": "2.42 to 2.46", "contacts_of_bonding_length_between_copies": {"Si–Si": 27}, "mean_bader_charge_e": 0.3, "work_function_eV": 4.48, "moment_of_the_cell_μB": {"clean": 41.45, "with_it": 33.28}, "largest_move_of_a_slab_atom_Å": 1.13, "the_last_copy_is_bonded": "Si to 4 Ni", "the_last_copy's_wavenumbers_cm-1": "224 306 310 480 598 2059", "structure_Å": "Si -3.70 7.63 1.87; H -3.70 7.88 3.35; Si -0.87 7.64 1.82; H -1.10 7.77 3.30; Si 1.25 8.89 1.81; H 1.25 9.16 3.29; Si 3.36 7.64 1.82; H 3.59 7.77 3.30; Si 7.62 2.74 1.85; H 7.39 2.87 3.33; Si -0.18 1.53 1.87; H 0.04 1.41 3.36; Si 2.67 1.53 1.87; H 2.45 1.40 3.35; Si 4.77 2.74 1.85; H 5.00 2.87 3.33; Si 1.25 3.98 1.82; H 1.25 3.71 3.30; Si 3.39 5.18 1.81; H 3.62 5.05 3.29; Si 6.19 5.21 1.85; H 6.19 4.94 3.33; Si -0.89 5.18 1.81; H -1.12 5.05 3.29"}}, {"copies": 13, "per_nm²": 15.3, "mean_of_all_copies_eV": {"rev-vdW-DF2": -0.71, "r²SCAN+rVV10": -0.75, "optB88-vdW": -0.52, "RPBE": -0.23}, "in_rev-vdW-DF2": {"copies_by_their_bonds": {"Si to 3 Ni": 13}, "bonds_to_the_slab_Å": {"Si–Ni": "2.21 to 2.36"}, "to_the_nearest_other_copy_Å": "2.36 to 2.74", "contacts_of_bonding_length_between_copies": {"Si–Si": 27}, "mean_bader_charge_e": 0.25, "work_function_eV": 4.46, "moment_of_the_cell_μB": {"clean": 41.45, "with_it": 32.31}, "largest_move_of_a_slab_atom_Å": 0.25, "the_last_copy's_wavenumbers_cm-1": "266 268 333 567 573 2130", "structure_Å": "Si 0.00 1.48 1.95; H 0.04 1.27 3.44; Si -1.17 3.53 1.95; H -1.36 3.65 3.44; Si 3.72 3.24 1.86; H 3.67 3.56 3.32; Si 3.56 0.80 1.81; H 3.71 0.71 3.30; Si 0.02 6.94 1.81; H -0.01 7.12 3.31; Si -2.19 5.85 1.85; H -2.42 5.67 3.33; Si 6.36 0.80 1.81; H 6.19 0.73 3.31; Si 3.45 8.02 1.86; H 3.74 7.87 3.33; Si 1.19 3.54 1.95; H 1.40 3.61 3.44; Si -3.42 8.01 1.85; H -3.71 7.89 3.32; Si 6.20 3.25 1.85; H 6.24 3.55 3.33; Si 2.20 5.85 1.86; H 2.47 5.67 3.33; Si 4.97 5.70 1.84; H 4.96 5.70 3.33"}}, {"copies": 14, "per_nm²": 16.5, "each_further_copy_eV": {"rev-vdW-DF2": 2.93, "r²SCAN+rVV10": 2.56, "optB88-vdW": 3.38, "RPBE": 3.28, "range": "0.82 eV, 27% of their mean size (0.82 eV without RPBE)", "signs": "agree"}, "mean_of_all_copies_eV": {"rev-vdW-DF2": -0.45, "r²SCAN+rVV10": -0.51, "optB88-vdW": -0.24, "RPBE": 0.02}, "in_rev-vdW-DF2": {"copies_by_their_bonds": {"Si to 3 Ni": 14}, "bonds_to_the_slab_Å": {"Si–Ni": "2.24 to 2.37"}, "to_the_nearest_other_copy_Å": "2.30 to 2.49", "contacts_of_bonding_length_between_copies": {"Si–Si": 36}, "mean_bader_charge_e": 0.2, "work_function_eV": 4.46, "moment_of_the_cell_μB": {"clean": 41.45, "with_it": 32.11}, "largest_move_of_a_slab_atom_Å": 0.18, "the_last_copy's_wavenumbers_cm-1": "241 261 373 465 668 2028", "structure_Å": "Si 1.36 0.68 1.90; H 1.16 0.82 3.39; Si 4.95 2.75 1.83; H 5.28 2.97 3.29; Si 2.64 2.72 1.88; H 2.38 2.79 3.36; Si 2.45 7.11 1.93; H 2.45 7.28 3.43; Si -1.35 4.86 1.87; H -1.15 5.08 3.34; Si -0.18 2.82 1.87; H 0.13 2.88 3.34; Si 1.28 5.03 1.87; H 1.09 4.90 3.35; Si 8.60 0.80 1.84; H 8.66 0.65 3.34; Si 6.23 4.90 1.85; H 6.15 4.99 3.34; Si 3.69 4.99 1.94; H 3.80 4.90 3.43; Si 4.98 7.13 1.89; H 4.98 7.15 3.39; Si -2.43 7.25 1.90; H -2.40 7.01 3.39; Si 6.11 0.76 1.84; H 6.49 0.96 3.29; Si -0.02 7.35 1.88; H -0.11 7.08 3.36"}}, {"copies": 16, "per_nm²": 18.9, "each_further_copy_eV": {"rev-vdW-DF2": 1.5, "r²SCAN+rVV10": 1.35, "optB88-vdW": 1.89, "RPBE": 1.88, "range": "0.54 eV, 33% of their mean size (0.54 eV without RPBE)", "signs": "agree"}, "mean_of_all_copies_eV": {"rev-vdW-DF2": -0.2, "r²SCAN+rVV10": -0.28, "optB88-vdW": 0.03, "RPBE": 0.25}, "in_rev-vdW-DF2": {"copies_by_their_bonds": {"Si to 3 Ni": 16}, "bonds_to_the_slab_Å": {"Si–Ni": "2.33 to 2.34"}, "to_the_nearest_other_copy_Å": "2.47", "contacts_of_bonding_length_between_copies": {"Si–Si": 48}, "mean_bader_charge_e": 0.15, "work_function_eV": 4.57, "moment_of_the_cell_μB": {"clean": 41.45, "with_it": 31.74}, "largest_move_of_a_slab_atom_Å": 0.07, "the_last_copy's_wavenumbers_cm-1": "210 318 321 598 609 1991", "structure_Å": "Si 4.95 7.13 1.91; H 4.96 7.13 3.42; Si -2.46 7.13 1.91; H -2.46 7.13 3.42; Si 8.66 0.71 1.92; H 8.66 0.71 3.42; Si 0.01 7.13 1.91; H 0.01 7.13 3.42; Si 1.25 0.71 1.91; H 1.25 0.71 3.42; Si 7.43 2.85 1.91; H 7.43 2.85 3.42; Si 2.48 7.13 1.92; H 2.48 7.13 3.43; Si 3.72 0.71 1.91; H 3.72 0.71 3.42; Si 0.01 2.85 1.92; H 0.01 2.85 3.42; Si 6.19 4.99 1.92; H 6.19 4.99 3.42; Si 6.19 0.71 1.91; H 6.19 0.71 3.42; Si 2.48 2.85 1.92; H 2.48 2.85 3.42; Si -1.23 4.99 1.91; H -1.23 4.99 3.42; Si 4.95 2.85 1.91; H 4.95 2.85 3.42; Si 1.25 4.99 1.92; H 1.24 4.99 3.43; Si 3.72 4.99 1.92; H 3.72 4.99 3.42"}}], "denser_layers": "With 17 copies PET-MAD's relaxations left no such layer: a copy broke up (32 starts). DFT didn't try that count. So the last row is where the search ended, and a real layer may saturate before or after it.", "unevenness": "In rev-vdW-DF2 these counts lie above patches of a thinner and a denser layer: 9 (0.31 eV a cell), 14 (0.95 eV a cell). Either the copies gather into islands, or the denser layer rebuilds the face, or the cell or the search missed a lower arrangement.", "lower_structures": ["In rev-vdW-DF2, with 13 in the cell, a start in which a copy rose out of contact with the slab ended 1.36 eV a cell lower, so that layer is at best metastable.", "In rev-vdW-DF2, with 14 in the cell, a start in which a copy rose out of contact with the slab ended 1.70 eV a cell lower, so that layer is at best metastable."], "whether_the_methods_agree_on_further_copies": {"margin_eV": 0.05, "on_each_member's_sign": {"agree": 7, "disagree": 1}, "on_each_pair's_order": {"agree": 22, "disagree": 1, "too_close_to_tell": 5}}, "doubts": ["Some of these results are doubtful; see the notes after them."], "notes_on_the_results": {"doubts": ["With 12 in the cell, atoms of the slab move by up to 1.1 Å, which the listed structures don't show. So those energies include a lifting of atoms or a rebuilding of the face, which wasn't searched for itself. They can lie several eV a cell above the lowest, so no further copy's energy is listed between such a row and the next."]}, "run_times": ["a search for a fragment's layers with the learned potential PET-MAD (104 atoms): 3,798 s on 16 vCPUs (Intel Xeon).", "anneals by molecular dynamics, and relaxations with a learned potential, and not DFT, 10 runs (66 to 96 atoms): 94 to 191 s each on one shared H100.", "relaxations with a learned potential, and not DFT, 10 runs (66 to 96 atoms): 1 to 3 s each on one shared H100.", "rev-vdW-DF2 relaxation of a slab in our DFT code, 36 runs (64 to 96 atoms): 78 to 706 s each on 16 vCPUs (AMD EPYC, Intel Xeon).", "rev-vdW-DF2 single point on a slab in our DFT code, with a search for lower electronic states, 12 runs (64 to 96 atoms): 103 to 541 s each on 16 vCPUs (AMD EPYC, Intel Xeon).", "r²SCAN+rVV10 single point on a slab in our DFT code, with a search for lower electronic states, 11 runs (64 to 96 atoms): 423 to 1,118 s each on 16 vCPUs (AMD EPYC, Intel Xeon).", "optB88-vdW single point on a slab in our DFT code, with a search for lower electronic states, 11 runs (64 to 96 atoms): 142 to 633 s each on 16 vCPUs (AMD EPYC, Intel Xeon).", "RPBE single point on a slab in our DFT code, with a search for lower electronic states, 11 runs (64 to 96 atoms): 119 to 513 s each on 16 vCPUs (AMD EPYC, Intel Xeon).", "rev-vdW-DF2 force constants of an adsorbate by finite differences in our DFT code, 10 runs (66 to 96 atoms): 201 to 947 s each on 16 vCPUs (AMD EPYC, Intel Xeon)."]}